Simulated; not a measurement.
{"formula": "C6H7BrN2O2", "space_group": "Fdd2", "property": "effective masses", "method": {"name": "r²SCAN+rVV10 without spin–orbit coupling or phonons, as the bare bands' conductivity masses, averaged over each edge's carriers at 300 K", "program": "The DFT code and BoltzTraP2 26.3.1"}, "notes": ["A carrier's mass is the harmonic mean over directions.", "The distance to the next band is the least at one k-point, among the states within 0.1 eV of the edge.", "Values are capped at 50 mₑ. A heavier mass is only rough, and the interpolation's noise can make it far too light.", "Coordinates of k are in the reciprocal axes of the conventional cell.", "The remaining notes are on the crystal's structure and ground state.", "In a crystal of molecules, the gap in r²SCAN+rVV10 was typically 35 to 45% narrower than by G₀W₀ in our tests."], "caution": "Some of these results are doubtful; see the notes after them.", "values": {"electron_mass_mₑ": 7.6, "electron_masses_by_direction_mₑ": {"along c": 3.1, "along b": 15, "along a": "over 50"}, "electron_density_of_states_mass_mₑ": 10, "effective_density_of_conduction_states_at_300_K_per_cm3": 7.9e+20, "conduction_bottom_at": "zone-boundary point k = (0.5, 0.5, 0.5)", "distance_to_the_next_conduction_band_eV": 0.0, "hole_mass_mₑ": 6.3, "hole_masses_by_direction_mₑ": {"along b": 4.5, "along a": 6.4, "along c": 10}, "hole_density_of_states_mass_mₑ": 7.7, "effective_density_of_valence_states_at_300_K_per_cm3": 5.4e+20, "valence_top_at": "Γ", "distance_to_the_next_valence_band_eV": 0.0}, "structure": {"cell": {"a": 20.509, "b": 29.214, "c": 5.026}, "sites": [["C", "16b", 0.0683, 0.0389, 0], ["C", "16b", 0.0711, 0.0787, 0.1486], ["C", "16b", 0.0988, 0.2973, 0.6908], ["C", "16b", 0.1011, 0.2575, 0.5395], ["C", "16b", 0.1084, 0.0026, 0.0703], ["C", "16b", 0.1118, 0.0835, 0.3673], ["H", "16b", 0.0002, 0.1106, 0.9129], ["H", "16b", -0.0023, 0.1228, 0.2406], ["H", "16b", 0.0356, 0.0363, 0.8311], ["H", "16b", 0.056, 0.1464, 0.0471], ["H", "16b", 0.0666, 0.3, 0.8606], ["H", "16b", 0.1077, 0.4709, 0.4581], ["H", "16b", 0.1129, 0.1151, 0.4794], ["O", "16b", 0.0348, 0.2195, 0.8374], ["O", "16b", 0.0525, 0.188, 0.4553], ["N", "16b", 0.0291, 0.1173, 0.0813], ["N", "16b", 0.0598, 0.2192, 0.6154], ["Br", "16b", 0.066, 0.4075, 0.0946]], "relaxed_in": "r²SCAN+rVV10", "starting_structure": "a measured one from the Crystallography Open Database"}, "ground_state": {"method": "r²SCAN+rVV10", "program": "dft", "energy_above_hull_meV_per_atom": 369, "magnetic_order": "none"}, "notes_on_the_results": {"notes": ["Electrons, whose edge lies at the zone-boundary point k = (0.5, 0.5, 0.5): 3.12 mₑ along c, 15.1 along b and 95 along a, with a harmonic mean of 7.56. Their density-of-states mass, with all bands and valleys, is 9.98 mₑ. At the edge's own wavevector, the next band lies 0.04 eV higher. Among the states within 0.1 eV of the edge, that vertical distance falls to zero.", "HSE06 puts the valence top near k = (1, 1, 0.32), so the holes' masses may differ from these.", "The remaining notes are on the crystal's structure and ground state.", "Its volume ends 5% smaller than in the measured structure from which it began. The calculation leaves out thermal and zero-point expansion."], "on_the_method": {"known_error": "We have no test on crystals of molecules or on bands as narrow as its electrons' and holes', whose masses depend strongly on the functional, and whose real carriers often hop as small polarons."}}, "run_times": {"this_property": ["r²SCAN+rVV10 single point with band energies, 6 runs (72 atoms, 20 k-points): from 20 s (bands at 2 k-points) to 7.0 min (bands at 320 k-points) on 16 vCPUs (Intel Xeon), summing to 19 min.", "BoltzTraP2, band interpolation and Boltzmann transport (72 atoms, 15 bands, 272 irreducible k-points): 4 s on 4 vCPUs (AMD EPYC).", "Together these used 5.2 vCPU-hours."]}}